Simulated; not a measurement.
{"property": "binding of a point defect to a dislocation", "host": "InP", "host_structure": "zinc-blende", "dislocation": "90° Shockley partial", "burgers_vector": "1/6⟨112⟩, 2.41 Å long", "line": "⟨110⟩", "glide_plane": "{111}", "core": "P core", "form": "glide set, with the double-period reconstruction", "defect": "P vacancy", "series": ["Substitutes for P, and its vacancy, at the 90° Shockley partial (P core; double period) in InP, by defect", "P vacancy at the dislocations of InP, by dislocation"], "definition": "The defect's energy in the perfect crystal less that at its best place found at the core, each over the same cell without it, so that a positive value means attraction. The defect is defined by the atoms added and removed, and may take any shape. The main value has the Fermi level at the middle of each method's own gap, and on each side the charge that HSE06 makes stable there, among those found. The cores' own bands keep their filling.", "cell": "A periodic cell of 576 atoms, 16.7 Å long along the line, has two straight dislocations of opposite sign, joined by a ribbon of intrinsic stacking fault. Each lies 20 Å from the nearest other, and the cell was strained to cancel its mean stress, except along the line. The two cores are chemically unlike, and can carry opposite charges, which shifts each one's electrostatic potential. One dislocation takes the defect.", "method": "Plane-wave PAW DFT in our DFT code, at 0 K, with no vibrations or spin–orbit coupling. Every run has a cutoff of 330 eV (the middle of its fade, and below the program's default for many elements) and Gaussian smearing of 0.01 eV. r²SCAN relaxed the structures, at its own lattice. The values in HSE06 and a dielectric-dependent r²SCAN hybrid (10.3% exact exchange, which is 1/ε∞ in r²SCAN) are single points on those. Each supercell's energy follows our DFT code's search for lower electronic states, magnetic ones included. The reference is a perfect supercell of 576 atoms with the same length along the line. Forces are under 0.02 eV/Å, at the k-point (¼, ¼, ¼). Charged cells have Kumagai and Oba's correction, with r²SCAN's static permittivity (a mean of 12.7), and the two cells are aligned by the potential at the atoms farthest from the cores. A charge counts only where our own test finds its carriers bound to the defect, and not spread through the cell or along a core. A carrier that only a hybrid's own relaxation would trap is missed.", "search": "At the core the learned potential PET-MAD made 66 relaxations, from unlike sites and from random leaps. At each charge of the main search another learned potential relaxed 46 starts. In 128 more in all, a neighbour had filled the vacancy. DFT relaxed 39 structures: the lowest of those and some sites picked for their strain or bonding, and at other charges its own lowest and some with a bond opened. The perfect crystal was searched likewise, with 28 in DFT.", "known_errors": "This kind of calculation missed its small check against measurements. In Si, r²SCAN binds neutral O 44% and neutral B 90% more strongly than measured, and neutral Au 53% more weakly, though measurements average over sites. A weaker check of sites, mostly against images of nitride alloys, passed with 9 of 10: in eight cases in GaN, AlN and diamond (four from one experiment) r²SCAN puts the solute on the observed side of the core, as its size alone would, and in GaN it picks the dislocation that gathers more Al, but not the one that gathers more Mg. Binding energies in other hosts, and the charge levels, are unchecked. In 15 repeats, a cell with 1.8 times the atoms changed r²SCAN's binding by 0.025 eV (3%) on average, and by up to 0.08 eV (20%) for a charged dopant in GaAs. In 5, a longer line changed it by 0.016 eV (1%) on average. In 29 random cases, two searches from different seeds, one twice as wide and neither with exchanges of atoms, gave main values within 0.05 eV in 25. For a vacancy and an interstitial in SiC they differed by 0.6 and 0.7 eV (19 and 66%). In 6 cases the energy at some charge differed by over 0.1 eV, so the other charges and the levels are less sure. On 67 bindings in 14 semiconductors, r²SCAN in VASP differed by 0.024 eV (2%) on average, and at most by 0.18 eV (43%), for Cu in InP. That leaves out five in which VASP ended in another spin state, and those in which it gave no value. In 58 tests of r²SCAN, PBEsol and RPBE on small cells, these settings gave forces within 0.5% of those at 600 eV with the default cores.", "doubts": ["A charged defect's binding here includes the electrostatic potential of a charged line, which depends on the distance to the other core, and in a real crystal on its screening."], "charge": {"at_the_core": -1, "in_the_perfect_crystal": 1}, "binding_energy_eV": {"r²SCAN": 1.6, "HSE06": 1.43, "dielectric-dependent r²SCAN hybrid": 1.63}, "agreement": "All find attraction. They span 0.20 eV, or 13% of their mean size.", "by_charge": {"+3": {"r²SCAN at the core": "not calculated", "r²SCAN in the perfect crystal": "4 In at 3.13–3.14 Å from the defect's middle, 0.0 μB, and metastable, as freeing carriers to a band gains 0.08 eV"}, "+2": {"r²SCAN at the core": "changes the other dislocation's bonds, probably by passing carriers to it", "r²SCAN in the perfect crystal": "4 In at 2.68–2.86 Å from the defect's middle, 1.0 μB, and metastable, as freeing carriers to a band gains 0.20 eV"}, "+1": {"r²SCAN at the core": "changes the other dislocation's bonds, probably by passing carriers to it", "r²SCAN in the perfect crystal": "3 In at 2.16–2.86 Å from the defect's middle, 0.0 μB"}, "0": {"r²SCAN at the core": "leaves holes in a band", "r²SCAN in the perfect crystal": "4 In at 2.28–2.29 Å from the defect's middle, 1.0 μB"}, "−1": {"r²SCAN at the core": "1 In + 2 P at 0.83–2.71 Å from the defect's middle, 0.0 μB", "r²SCAN in the perfect crystal": "4 In at 2.20–2.21 Å from the defect's middle, 0.0 μB", "binding_eV": {"r²SCAN": 2.08, "HSE06": 2.2}}, "−2": {"r²SCAN at the core": "1 In + 3 P at 1.42–2.81 Å from the defect's middle, 1.0 μB, but not stable while the clean core is neutral, so the core itself may hold these carriers", "r²SCAN in the perfect crystal": "4 In at 2.11 Å from the defect's middle, 1.0 μB, and metastable, as freeing carriers to a band gains 0.55 eV"}, "−3": {"r²SCAN at the core": "1 In + 3 P at 1.72–2.72 Å from the defect's middle, 0.0 μB, but not stable while the clean core is neutral, so the core itself may hold these carriers", "r²SCAN in the perfect crystal": "4 In at 2.02–2.03 Å from the defect's middle, 0.0 μB, and metastable, as freeing carriers to a band gains 1.07 eV"}}, "charge_levels": {"about": "Transitions between the charges that count, in eV above the perfect crystal's valence edge, so with no shallow, hydrogen-like ones. HSE06 has only the charges that r²SCAN makes stable in or near its gap, at the core or in the crystal. The core's are given only within the window in which the clean core stays neutral, as judged by the clean array's bands and by opening a bond to trap two carriers. Here it's narrowed by a deeper trap, which separate runs found by relaxing a guest's charged form without the guest.", "r²SCAN": {"crystal's_gap": 1.03, "in_the_perfect_crystal": {"+1/−1": 0.76}, "window": [0.49, 0.97], "at_the_core": "none found", "binding_eV_with_the_Fermi_level_at_the_window's_ends": [1.55, 2.09]}, "HSE06": {"crystal's_gap": 1.36, "in_the_perfect_crystal": {"+3/+1": 0.28, "+1/−1": 1.07}, "window": [0.55, 1.23], "at_the_core": "none found", "binding_eV_with_the_Fermi_level_at_the_window's_ends": [1.17, 2.2]}}, "structures_in_r²SCAN": {"about": "Of the main states. Atoms are given in Å from the middle of the defect, with z along the line, and at the core y normal to {111}. The crystal's nearest neighbours are 2.56 Å apart.", "clean_core": {"period_ang": 8.35, "in_8.35_ang_of_line": {"rings_of_3_4_5_or_7_atoms": {"5": 4, "7": 8}, "atoms_without_their_four_usual_neighbours": {"P bonded to 3 In and 1 P": 4}}, "shortest_and_longest_bonds_ang": {"In–P": [2.49, 2.71], "P–P": [2.24, 2.24]}, "least_and_greatest_bond_angle_deg": [92, 133]}, "at_the_core": {"ang_from_the_core's_middle": 0.6, "side": "away from the extra half-plane (stretched)", "nearest_atoms": "1 In + 2 P at 0.83–2.71 Å from the defect's middle", "moment_added_to_the_cell_muB": 0.0, "charge_correction_eV": 0.05, "shape": "An atom of the other element has filled the vacancy, which leaves an antisite and a vacancy of that element.", "atoms": ["In 0.37 0.15 -0.73", "P -2.30 -0.66 -0.20", "P 0.35 2.68 -0.05", "P 3.00 -0.57 -0.08", "P -0.60 -0.65 3.02", "In 0.81 0.24 -3.60", "In 0.05 -3.08 2.39", "In 0.22 -3.60 -2.00", "In -0.86 3.45 2.10", "In -3.71 0.24 1.79", "P 1.27 -3.96 0.22", "In -3.53 0.23 -2.26", "In -0.88 3.67 -2.10", "In -3.13 -3.10 -0.07", "In 2.78 3.65 -0.07"]}, "in_the_perfect_crystal": {"nearest_atoms": "3 In at 2.16–2.86 Å from the defect's middle", "ang_off_its_site": 0.0, "host_atoms_that_moved_over_0.3_bonds": 0, "moment_added_to_the_cell_muB": 0.0, "charge_correction_eV": 0.06, "atoms": ["In -1.04 0.57 -1.80", "In -0.08 -2.16 -0.14", "In 2.70 0.94 -0.03", "In -1.38 0.94 2.35", "P -1.16 3.21 -2.01", "P 1.13 -3.27 1.94", "P -3.56 -0.02 -2.06", "P -2.38 -3.35 -0.02", "P 0.00 -0.02 -4.11", "P 1.17 -3.35 -2.08", "P 3.61 -0.01 2.11", "P 2.40 3.43 0.00", "P -1.20 3.43 2.08", "P 0.02 -0.01 4.20", "P 3.63 -0.02 -2.14", "P -3.67 -0.03 2.08"]}}, "run_times": ["r²SCAN relaxation of the host alone in the dipole's cell, with a search for lower electronic states, in our DFT code (576 atoms): 53 s on one H100.", "a search of a defect's sites and shapes, with the learned potential PET-MAD, 2 runs (576 atoms): 226 to 290 s each on 16 vCPUs (AMD EPYC, Intel Xeon).", "r²SCAN relaxation of the defect in the dipole's cell, with a search for lower electronic states, in our DFT code, 39 runs (575 atoms): 50 to 475 s each on one H100.", "relaxations with a learned potential, and not DFT, 22 runs (575 atoms): 4 to 14 s each on one shared H100.", "HSE06 single point of the defect in the dipole's cell, with a search for lower electronic states, in our DFT code, 3 runs (575 atoms): 123 to 125 s each on one H100.", "HSE06 single point of the host alone in the dipole's cell, with a search for lower electronic states, in our DFT code (576 atoms): 114 s on one H100.", "r²SCAN relaxation of carriers that the clean core traps, in the dipole's cell, with a search for lower electronic states, in our DFT code (576 atoms): 789 s on one H100.", "r²SCAN relaxation of carriers that the clean core traps, in the dipole's cell, with a search for lower electronic states, in our DFT code (576 atoms): 63 s on one H200.", "HSE06 single point of carriers that the clean core traps, in the dipole's cell, with a search for lower electronic states, in our DFT code (576 atoms): 121 s on one H100.", "dielectric-dependent r²SCAN hybrid single point of the defect in the dipole's cell, with a search for lower electronic states, in our DFT code (575 atoms): 151 s on one H100.", "dielectric-dependent r²SCAN hybrid single point of the host alone in the dipole's cell, with a search for lower electronic states, in our DFT code (576 atoms): 139 s on one H200.", "r²SCAN relaxation of the host alone in the perfect supercell, with a search for lower electronic states, in our DFT code (576 atoms): 46 s on one H100.", "r²SCAN relaxation of the defect in the perfect supercell, with a search for lower electronic states, in our DFT code, 28 runs (575 atoms): 47 to 193 s each on one H100.", "HSE06 single point of the defect in the perfect supercell, with a search for lower electronic states, in our DFT code, 3 runs (575 atoms): 122 to 126 s each on one H100.", "HSE06 single point of the host alone in the perfect supercell, with a search for lower electronic states, in our DFT code (576 atoms): 111 s on one H200.", "dielectric-dependent r²SCAN hybrid single point of the defect in the perfect supercell, with a search for lower electronic states, in our DFT code (575 atoms): 163 s on one H100.", "dielectric-dependent r²SCAN hybrid single point of the host alone in the perfect supercell, with a search for lower electronic states, in our DFT code (576 atoms): 148 s on one H200."]}